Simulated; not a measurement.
{"material": "Ta(110) on NaCl(001) (rock salt structure)", "family": "metal films on oxides and halides", "design": {"metal": "Ta(110)", "substrate": "NaCl(001)"}, "interface": "Ta(110) on NaCl(001) (rock salt structure)", "metal_structure": "bcc", "model": "A clean film on a clean face, at 0 K. It is strained to a common cell with at least six of its atoms to a layer, and never to a smaller one or a multiple of that, even where the two lattices match, so it usually meets the face at many different sites. The work of adhesion is the work to part them, or twice the metal's surface energy if that is less. The contact angle follows from it by the Young–Dupré equation.", "method": "r²SCAN+rVV10 with PAW at 450 eV, in the DFT code. The learned potential PET-MAD searched for the face's reconstruction and the film's placing, and DFT relaxed the lowest that it found, with the ceramic's lower half held and the film's outer layers rigid. There is no dipole correction. Each material's crystal and surface energy, and an insulator's band edges, were calculated once beforehand, and aren't among this design's timed runs.", "check_against_measurements": {"summary": "The work of adhesion was compared with published wetting, mostly read at second hand (Harding 1970, Ogino 1973, Li 1992, Gladkikh 2015, and others). Nearly all is of liquid drops, whose works were divided by 0.78, the median ratio of the liquids' measured tensions to the calculated surface energies. On 46 pairs, changes were 0.73 J/m² off, against 0.84 for predicting none, but changes of substrate alone were no better than predicting none, and Fe, Co and Ni on silica came out about 1 J/m² too low. So the least change is supported only for a change of metal. A single contact angle, fitted to all pairs, does better, at 0.60. Pairs that reacted in the laboratory were left out, though some are allowed here, such as Ti on MgO. The angle was not scored, and the height and the barrier are unchecked. Three pairs that were found later, on Y₂O₃ and BaTiO₃, were missed by 0.4 to 0.6 J/m², and leave those figures nearly as they are. Only 16 of the listed crystals were compared, so the rest are unchecked, as are films of Sb, Bi and compounds.", "properties": {"work of adhesion": {"bar": "missed, with an error in a change of 0.73 J/m² where at most 0.45 was allowed, and 73% of signs right where 80% were needed", "least_change_taken_as_resolved": "0.8 J/m²"}}, "failed": {"a work of adhesion's change between two substrates": "an error in a change of 0.68 J/m², against a bar of 0.45 and 0.60 for predicting no change"}}, "work_of_adhesion_J_per_m2": 0.38, "work_to_part_J_per_m2": 0.38, "work_to_part_before_sides_relax_J_per_m2": 0.58, "work_to_part_by_PET_MAD_J_per_m2": 0.15, "given_back_as_sides_relax_J_per_m2": {"film": 0.17, "ceramic": 0.03}, "contact_angle_degrees": 150, "metal_surface_energy_J_per_m2": 2.86, "ceramic_surface_energy_mean_of_both_faces_J_per_m2": 0.27, "first_layer_above_highest_ceramic_atom_angstrom": 2.96, "first_layer_to_nearest_ceramic_atom": {"Ta–Na": {"least_angstrom": 3.31, "mean_angstrom": 3.51, "film_atoms": 10, "film_atoms_near_the_least": 8, "near_means_within_angstrom": 0.35}, "Ta–Cl": {"least_angstrom": 2.76, "mean_angstrom": 3.43, "film_atoms": 10, "film_atoms_near_the_least": 4, "near_means_within_angstrom": 0.35}}, "in_the_top_angstrom_of_a_cell_of_the_bare_face": "1 Cl and 1 Na", "area_angstrom2": 77.5, "film_principal_strains": [0.0214, -0.0121], "angle_as_laid_between_film_shortest_in_plane_bond_and_face_shortest_repeat_degrees": 15.9, "k_mesh": [5, 2, 1], "electron_barrier_with_HSE06_edges_eV": 2.09, "ceramic_HSE06_gap_on_its_mesh_eV": 6.65, "barrier_range_over_the_middle_atoms_eV": 0.4, "barrier_definition": "The bulk's HSE06 conduction edge, lined up on the electrostatic potential at the slab's middle atoms, less the slab's r²SCAN+rVV10 Fermi level. The range is the span of those atoms' line-ups. That span is between single sites of a thin, relaxed slab, and isn't the mean's error. In 173 test designs the innermost atoms alone moved the mean by at most about 0.25 eV.", "bulk_HSE06_and_r2SCAN_edges_seconds_on_16_CPUs": 3, "structure_relaxed_by_PET_MAD": {"cell_angstrom": [[3.937, 3.937, 0.0], [-7.873, 11.81, 0.0], [0.0, 0.0, 26.654]], "elements": ["Na", "Na", "Na", "Na", "Na", "Cl", "Cl", "Cl", "Cl", "Cl", "Na", "Na", "Na", "Na", "Na", "Cl", "Cl", "Cl", "Cl", "Cl", "Na", "Na", "Na", "Na", "Na", "Cl", "Cl", "Cl", "Cl", "Cl", "Ta", "Ta", "Ta", "Ta", "Ta", "Ta", "Ta", "Ta", "Ta", "Ta", "Ta", "Ta", "Ta", "Ta", "Ta", "Ta", "Ta", "Ta", "Ta", "Ta", "Ta", "Ta", "Ta", "Ta", "Ta", "Ta", "Ta", "Ta", "Ta", "Ta", "Ta", "Ta", "Ta", "Ta", "Ta", "Ta", "Ta", "Ta", "Ta", "Ta"], "positions_angstrom": [[-1.966, 9.842, 5.595], [-5.903, 9.842, 5.595], [-5.903, 13.779, 5.595], [1.97, 5.905, 5.595], [-1.966, 5.905, 5.595], [-3.935, 7.873, 5.5], [-3.935, 11.81, 5.5], [-7.872, 11.81, 5.5], [0.001, 3.937, 5.5], [0.001, 7.873, 5.5], [-3.937, 7.873, 8.342], [-3.937, 11.81, 8.342], [0.0, 0.0, 8.342], [-0.0, 3.937, 8.342], [-0.0, 7.873, 8.342], [-1.968, 9.842, 8.342], [-5.905, 9.842, 8.342], [1.968, 1.968, 8.342], [1.968, 5.905, 8.342], [-1.968, 5.905, 8.342], [-1.778, 9.977, 11.136], [-5.848, 9.867, 11.14], [-6.016, 13.793, 11.136], [1.76, 5.799, 11.134], [-1.996, 5.927, 11.111], [-3.698, 8.064, 11.253], [-3.976, 11.969, 11.248], [-7.872, 11.709, 11.255], [-0.275, 3.798, 11.255], [-0.021, 7.877, 11.072], [-2.02, 10.78, 14.377], [-2.952, 8.084, 13.982], [0.427, 9.28, 14.239], [-4.264, 12.432, 13.964], [-1.305, 13.682, 14.392], [-5.912, 16.881, 14.386], [-6.623, 13.983, 14.383], [-3.666, 15.234, 13.954], [-8.361, 18.388, 14.223], [-4.98, 19.579, 13.986], [-0.414, 11.464, 16.446], [-1.236, 8.696, 16.411], [-1.998, 5.966, 16.439], [-2.829, 13.022, 16.462], [-3.597, 10.281, 16.493], [-4.337, 17.396, 16.493], [-5.11, 14.654, 16.463], [-5.934, 11.868, 16.406], [-6.698, 18.977, 16.411], [-7.522, 16.211, 16.447], [-2.004, 10.891, 18.824], [-2.791, 8.136, 18.824], [0.358, 9.316, 18.824], [-4.366, 12.466, 18.824], [-1.216, 13.647, 18.824], [-5.94, 16.796, 18.824], [-6.728, 14.04, 18.824], [-3.578, 15.221, 18.824], [-8.302, 18.371, 18.824], [-5.153, 19.552, 18.824], [-0.429, 11.482, 21.154], [-1.216, 8.726, 21.154], [-2.004, 5.97, 21.154], [-2.791, 13.056, 21.154], [-3.578, 10.301, 21.154], [-4.366, 17.386, 21.154], [-5.153, 14.631, 21.154], [-5.94, 11.875, 21.154], [-6.728, 18.961, 21.154], [-7.515, 16.206, 21.154]]}, "structure_relaxed_by_DFT": {"cell_angstrom": [[3.937, 3.937, 0.0], [-7.873, 11.81, 0.0], [0.0, 0.0, 26.654]], "elements": ["Na", "Na", "Na", "Na", "Na", "Cl", "Cl", "Cl", "Cl", "Cl", "Na", "Na", "Na", "Na", "Na", "Cl", "Cl", "Cl", "Cl", "Cl", "Na", "Na", "Na", "Na", "Na", "Cl", "Cl", "Cl", "Cl", "Cl", "Ta", "Ta", "Ta", "Ta", "Ta", "Ta", "Ta", "Ta", "Ta", "Ta", "Ta", "Ta", "Ta", "Ta", "Ta", "Ta", "Ta", "Ta", "Ta", "Ta", "Ta", "Ta", "Ta", "Ta", "Ta", "Ta", "Ta", "Ta", "Ta", "Ta", "Ta", "Ta", "Ta", "Ta", "Ta", "Ta", "Ta", "Ta", "Ta", "Ta"], "positions_angstrom": [[-1.966, 9.842, 5.595], [-5.903, 9.842, 5.595], [-5.903, 13.779, 5.595], [1.97, 5.905, 5.595], [-1.966, 5.905, 5.595], [-3.935, 7.873, 5.5], [-3.935, 11.81, 5.5], [-7.872, 11.81, 5.5], [0.001, 3.937, 5.5], [0.001, 7.873, 5.5], [-3.937, 7.873, 8.342], [-3.937, 11.81, 8.342], [0.0, 0.0, 8.342], [0.0, 3.937, 8.342], [0.0, 7.873, 8.342], [-1.968, 9.842, 8.342], [-5.905, 9.842, 8.342], [1.968, 1.968, 8.342], [1.968, 5.905, 8.342], [-1.968, 5.905, 8.342], [-1.834, 9.885, 11.126], [-5.841, 9.854, 11.109], [-5.975, 13.795, 11.102], [1.835, 5.89, 11.126], [-1.975, 5.914, 11.091], [-3.82, 8.001, 11.198], [-3.955, 11.93, 11.252], [-7.863, 11.723, 11.248], [-0.117, 3.842, 11.196], [-0.008, 7.881, 11.001], [-1.976, 10.789, 14.363], [-2.913, 8.064, 14.135], [0.414, 9.26, 14.247], [-4.254, 12.464, 13.978], [-1.33, 13.705, 14.367], [-5.958, 16.87, 14.37], [-6.604, 13.962, 14.356], [-3.683, 15.203, 13.962], [-8.345, 18.408, 14.243], [-5.027, 19.602, 14.147], [-0.424, 11.475, 16.467], [-1.239, 8.699, 16.438], [-2.0, 5.962, 16.465], [-2.82, 13.046, 16.473], [-3.588, 10.296, 16.485], [-4.345, 17.373, 16.483], [-5.117, 14.624, 16.47], [-5.935, 11.867, 16.38], [-6.697, 18.97, 16.44], [-7.512, 16.195, 16.469], [-2.0, 10.884, 18.769], [-2.787, 8.128, 18.769], [0.362, 9.309, 18.769], [-4.362, 12.458, 18.769], [-1.213, 13.639, 18.769], [-5.936, 16.789, 18.769], [-6.724, 14.033, 18.769], [-3.574, 15.214, 18.769], [-8.298, 18.363, 18.769], [-5.149, 19.544, 18.769], [-0.425, 11.474, 21.099], [-1.213, 8.719, 21.099], [-2.0, 5.963, 21.099], [-2.787, 13.049, 21.099], [-3.574, 10.293, 21.099], [-4.362, 17.379, 21.099], [-5.149, 14.624, 21.099], [-5.936, 11.868, 21.099], [-6.724, 18.954, 21.099], [-7.511, 16.198, 21.099]]}, "run_times": ["search of a film's placings with PET-MAD (70 atoms): 54 s on 16 vCPUs (AMD EPYC).", "r²SCAN+rVV10 relaxation of a slab, 5 runs (30 to 70 atoms): 24 to 118 s each on 16 vCPUs (AMD EPYC).", "r²SCAN+rVV10 levels of a slab (70 atoms): 64 s on 16 vCPUs (AMD EPYC)."]}